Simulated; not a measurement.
{"formula": "NaS2", "space_group": "I-42d", "property": "point defect", "of": {"defect": "interstitial H"}, "method": {"name": "HSE06 supercell at one k-point, with the atoms held where r²SCAN left them after a search in PBEsol, and corrected for its size", "program": "VASP 6.6.1, with our DFT code for the band gap and the permittivities, and pydefect 0.10.1 for the correction"}, "notes": ["Charges from +1 to −1 were calculated, in a supercell of 48 atoms whose images lie 9.6 Å apart. There, at one mean-value k-point, away from Γ, VASP relaxed 13 defect structures with PBEsol, and then, with r²SCAN, the best at each charge that the defect held. A relaxation stops, often at its first step in the second functional, once it is predicted to gain under 4 meV more in the first or 8 meV in the second, and that gain is counted. One that runs out of steps may have up to 50 meV left. The size correction (after Kumagai and Oba) uses a static permittivity of 8.0 to 8.7 by axis.", "Only its likeliest places were calculated, so a lower one may have been missed. Only the nearest neighbours are listed, so longer bonds may be left out.", "The remaining notes are on the crystal's structure and ground state.", "The gap in r²SCAN is typically 20 to 30% too narrow, by our tests."], "caution": "Some of these results are doubtful; see the notes after them.", "structure": {"cell": {"a": 9.622, "c": 11.714}, "sites": [["Na", "8c", 0, 0, 0.1747], ["Na", "8d", 0.2708, 0.25, 0.125], ["S", "16e", 0.0325, 0.2531, 0.2968], ["S", "16e", 0.1171, 0.6468, 0.6483]], "relaxed_in": "r²SCAN", "starting_structure": "a measured one from the Crystallography Open Database"}, "values": {"host_band_gap_eV": 3.09, "stable_charges": [1, 0, -1], "transition_levels": [{"charges": "+1/0", "above_valence_band_eV": 1.21, "below_conduction_band_eV": 1.89}, {"charges": "0/-1", "above_valence_band_eV": 1.31, "below_conduction_band_eV": 1.78}]}, "ground_state": {"method": "r²SCAN", "program": "our DFT code", "energy_above_hull_meV_per_atom": 0, "magnetic_order": "none"}, "notes_on_the_results": {"notes": ["VASP then ran HSE06 on three of the defect's structures and on the perfect cell, with the atoms held. Those are the states that were stable in r²SCAN or might become so, and the hybrid hasn't tested any other charge. The valence-band top is the perfect cell's highest level, moved by r²SCAN's step from its k-point to the true top, and the gap of 3.1 eV is HSE06's by our DFT code.", "As the Fermi level rises through the gap, the defect's charge goes from +1 to 0, then −1. (+1/0) lies 1.21 eV above the valence-band top and 1.89 eV below the conduction-band bottom. (0/−1) lies 1.31 eV above the valence-band top and 1.78 eV below the conduction-band bottom.", "Counting from the valence-band top, the study from r²SCAN's energies, in the same gap, has (+1/0) at 1.07 eV; (0/−1) at 1.34 eV.", "At a charge of +1, it has 1 S at 1.36 Å. At a charge of 0, with one unpaired electron and 77% of the atoms' spin on two S, it has 1 S at 1.36 Å, and one S atom has moved 1.1 Å away from it. At a charge of −1, it has 1 S at 1.36 Å, and one S atom has moved 1.2 Å away from it.", "The charge 0 is stable by only 0.05 eV, which is within this method's error, so it may not be stable at all. HSE06 often makes so wide a gap too narrow, by a few tenths of an eV or, in the widest, by over 2 eV, so levels may lie further from one edge or both than is given, and one just inside the true gap may be missed."], "on_the_method": {"known_error": "This sort of defect wasn't checked systematically, but donors' levels deeper than 0.1 eV were 0.3 eV from measured ones on average, and anion vacancies' 0.5 eV."}}, "run_times": {"this_property": ["Our DFT code, r²SCAN single point (24 atoms, 16 k-points): 11 s on 4 vCPUs (Intel Xeon).", "Our DFT code, HSE06 single point with band energies (24 atoms, 16 k-points, bands at 5 k-points): 3.3 min on 16 vCPUs (Intel Xeon).", "Our DFT code, r²SCAN single point with band energies (24 atoms, 45 k-points, bands at 4 k-points): 13 s on 4 vCPUs (Intel Xeon).", "Our DFT code, r²SCAN DFPT Γ-point phonons, permittivity and Born charges with their ground state (24 atoms, 3×3×3 k-mesh, further k-points of its own for the field's response): 56 s on 16 vCPUs (Intel Xeon).", "pydefect, finite-size charge corrections, 15 runs: 2 to 3 s each on 4 vCPUs (Intel Xeon), summing to 33 s.", "Its runs, timed or not, include those on the perfect crystal, and the semilocal search for the defect's structures."]}}